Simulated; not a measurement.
{"formula": "CaRh2GaSn", "space_group": "P4/nmm", "property": "Bader charges", "method": {"name": "r²SCAN, with Bader's analysis of the density", "program": "our DFT code", "known_error": "In our tests on over 100 crystals, our DFT code's and VASP's mean charges of an element differed by 0.01 e in the median, and by about 0.3 e at most, in perchlorates, where our DFT code's match a calculation with all the electrons."}, "notes": ["Sites are numbered by element in the order of the structure's list, and are given only where an element's atoms differ by 0.05 e or more.", "A Bader charge is not an oxidation state: in a salt it's usually smaller, and in an alloy it also counts how the atoms share the space.", "Our own script averages the atoms' charges, and gives any maximum of the density on a bond between two like atoms of a non-metal or metalloid to those atoms.", "Electrons between the atoms, as in an electride, count as an atom's unless the density has a maximum there.", "The values leave out spin–orbit coupling."], "structure": {"origin_choice": 2, "cell": {"a": 4.41, "c": 10.143}, "sites": [["Ca", "2c", 0.25, 0.25, 0.2522], ["Rh", "2a", 0.75, 0.25, 0], ["Rh", "2c", 0.25, 0.25, 0.6066], ["Ga", "2b", 0.75, 0.25, 0.5], ["Sn", "2c", 0.25, 0.25, 0.8618]], "relaxed_in": "r²SCAN", "starting_structure": "a calculated one from the Open Quantum Materials Database"}, "values": {"mean_charges_e": {"Ca": 1.45, "Rh": -0.98, "Ga": 0.3, "Sn": 0.21}, "charges_of_unlike_sites_e": {"Rh1": -0.82, "Rh2": -1.14}, "mean_basin_volumes_Å3": {"Ca": 14.1, "Rh": 23.2, "Ga": 16.1, "Sn": 22.1}}, "ground_state": {"method": "r²SCAN", "program": "our DFT code", "energy_above_hull_meV_per_atom": 29, "magnetic_order": "none"}, "run_times": {"this_property": ["Our DFT code, r²SCAN single point with Bader charges (10 atoms, 432 k-points): 30 s on 4 vCPUs (AMD EPYC)."]}}